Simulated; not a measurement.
{"formula": "Li5SnAs3", "space_group": "C2/c", "property": "relaxed structure and formation energy", "method": {"name": "r²SCAN", "program": "dft", "known_error": "On compounds other than oxides and halides in our tests, it missed measured formation enthalpies by 0.06 eV per atom and volumes by 1.6% on average. Its competing phases and elements may have used any of our builds. Put on one zero, their energies agreed within 0.13 meV per atom in nine of ten, but about one magnetic run in fifty ended in another state."}, "notes": ["A learned potential took the relaxation's first steps, and DFT finished it. No distortion of lower symmetry was looked for, except any that an order of spins or orbitals brings, so the crystal may be unstable against one.", "The values with spin–orbit coupling rest on a further run, with no atom moved. All the others leave it out.", "The hull is built from a list of measured and predicted phases of these elements, in the same method. Most of those were relaxed by a learned potential and then loosely by DFT, which in a few left the potential's cell as it was.", "A label such as Li1 counts that element's sites, in the structure's order.", "Our list of phases has no other structure of this formula, so none was compared.", "r²SCAN puts grey tin, the reference for Sn, about 0.1 eV per atom too far below white tin, the metal (against the real difference in Mehl et al., arXiv:2010.07168). So a metal's formation energy can be about 0.1 eV too high for each Sn atom, as our fit to measured intermetallics also finds, with a wide scatter. That changes its energy above the hull only where elemental Sn is a competing phase."], "caution": "Some of these results are doubtful; see the notes after them.", "structure": {"cell": {"a": 13.707, "b": 6.168, "c": 8.762, "beta": 108.36}, "sites": [["Li", "4e", 0, 0.2484, 0.25], ["Li", "8f", 0.163, 0.2583, 0.5717], ["Li", "8f", 0.1694, 0.2541, 0.0882], ["Sn", "4e", 0, 0.7335, 0.25], ["As", "4a", 0, 0, 0], ["As", "8f", 0.1663, 0.4901, 0.8275]], "relaxed_in": "r²SCAN", "before_relaxation": {"source": "a calculated one from the Alexandria database", "space_group": "C2/c", "cell": {"a": 13.761, "b": 6.207, "c": 8.856, "beta": 108.49}, "sites": [["Li", "4e", 0, 0.2468, 0.25], ["Li", "8f", 0.1634, 0.2594, 0.5728], ["Li", "8f", 0.1693, 0.2541, 0.0877], ["Sn", "4e", 0, 0.7345, 0.25], ["As", "4a", 0, 0, 0], ["As", "8f", 0.1678, 0.4943, 0.8286]]}}, "values": {"formation_energy_eV_per_atom": -0.643, "energy_above_hull_meV_per_atom": 9, "cohesive_energy_eV_per_atom": 2.84, "band_gap_eV": 0.0, "states_at_fermi_level_per_eV_per_atom": 0.1, "unenhanced_sommerfeld_coefficient_mJ_per_K2_per_mol_of_atoms": 0.24, "density_g_per_cm3": 3.57, "volume_Å3_per_atom": 19.53, "magnetic_order": "none", "formation_energy_with_spin_orbit_eV_per_atom": -0.644, "band_gap_with_spin_orbit_eV": 0.0, "states_at_fermi_level_with_spin_orbit_per_eV_per_atom": 0.1, "dimensions_of_bonding": 3, "is_polar": false, "nearest_neighbours_Å": {"Sn–As": 2.57, "Li–As": 2.61}, "neighbours": {"Li1": "4 As (2 at 2.67 and 2 at 2.70 Å), 2 Sn at 2.99 and 3.18 Å and 4 Li (2 at 3.00 and 2 at 3.08 Å) [LiAs₄ tetrahedron]", "Li2": "4 As (2 at 2.65, 1 at 2.66 and 1 at 2.77 Å), 3 Li (1 at 3.00, 1 at 3.01 and 1 at 3.03 Å) and 1 Sn at 3.10 Å [LiAs₄ tetrahedron, angles 105 to 113°]", "Li3": "4 As (1 at 2.61, 1 at 2.63 and 2 at 2.70 Å), 5 Li at 3.01 to 3.16 Å and 1 Sn at 3.14 Å [LiAs₄ tetrahedron]", "Sn": "4 As (2 at 2.57 and 2 at 2.74 Å) and 6 Li at 2.99 to 3.18 Å [SnAs₄ tetrahedron, angles 106 to 115°]", "As1": "6 Li (2 at 2.65, 2 at 2.67 and 2 at 2.70 Å) and 2 Sn at 2.74 Å [AsLi₆Sn₂ cube]", "As2": "1 Sn at 2.57 Å and 7 Li at 2.61 to 2.77 Å [AsSnLi₇ cube]"}, "lowest_mixture_of_other_formulas": [{"formula": "Li11SnAs5", "space_group": "Cm", "share_of_atoms": 0.63, "formation_energy_eV_per_atom": -0.738, "structure_is_by_analogy": true}, {"formula": "Li2SnAs2", "space_group": "I4_1/acd", "share_of_atoms": 0.37, "formation_energy_eV_per_atom": -0.506, "structure_is_by_analogy": true}], "energy_above_that_mixture_meV_per_atom": 9}, "notes_on_the_results": {"notes": ["The states at the Fermi level are averaged over about 0.1 eV. Its bands overlap so little that this average may be what gives it most of them, so they and the Sommerfeld coefficient are only rough.", "Through its 4 As, Li1 shares edges with 4 Li and 2 Sn, and corners with 14 Li (Li–As–Li 107 to 180°) and 2 Sn. Through their 4 As, Li2 and Li3 each share edges with 5 Li and 1 Sn, and corners with 13 Li (Li–As–Li 105 to 180°) and 3 Sn. Through its 4 As, Sn shares edges with 6 Li, and corners with 14 Li and 2 Sn (Sn–As–Sn 180°).", "The formation energy is relative to bcc Li, grey Sn and black As (not its usual form).", "The relaxed crystal is itself among the listed phases, one built by analogy.", "No moments survive from a start with parallel spins.", "It has no gap, as the valence and conduction bands overlap, by at least 0.15 eV.", "With spin–orbit coupling it has no gap, as the valence and conduction bands overlap by at least 0.20 eV. Without it there is none, as they overlap by at least 0.15 eV. The two overlaps come from different k-points, so a change in them needn't all be the coupling's.", "Its bands, in r²SCAN, touch or overlap only slightly, and that functional can close a real gap."]}, "run_times": {"relaxation_and_ground_state": ["The learned potential PET-MAD, first guess at the structure, which DFT may not use (18 atoms): 13 s on 4 vCPUs (AMD EPYC).", "r²SCAN single point (18 atoms, 30 k-points, spin-polarised): 29 s on 4 vCPUs (Intel Xeon).", "r²SCAN single point, 3 runs (18 atoms): from 4 s (108 k-points, light settings) to 9 s (108 k-points, spin-polarised, light settings) on 16 vCPUs, summing to 19 s.", "r²SCAN relaxation (18 atoms, 120 k-points, 6 steps): 16 s on 16 vCPUs (Intel Xeon).", "r²SCAN single point with band energies, 3 runs (18 atoms, 162 k-points): from 15 s (bands at 15 k-points) to 32 s (bands at 199 k-points) on 16 vCPUs (Intel Xeon), summing to 65 s.", "r²SCAN single point with density of states (18 atoms, 75 k-points, 600-point k-mesh for the density of states): 24 s on 16 vCPUs (Intel Xeon).", "r²SCAN+SOC single point with density of states (18 atoms, 75 k-points, 600-point k-mesh for the density of states): 77 s on 16 vCPUs (Intel Xeon).", "r²SCAN+SOC single point with band energies (18 atoms, 75 k-points, bands at 12 k-points): 11 s on 16 vCPUs (AMD EPYC).", "Together these used 59 vCPU-minutes."]}}